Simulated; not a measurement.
{"material": "monolayer SnSe on TaC(100)", "family": "contacts to monolayer semiconductors", "design": {"channel": "SnSe", "contact": "TaC", "face": null}, "system": "monolayer SnSe on TaC(100)", "channel": "SnSe", "contact": "TaC", "contact_structure": "rock salt", "contact_face": "(100)", "method": "One unstrained sheet on a slab of the contact, relaxed in r²SCAN+rVV10 by our DFT code, with 0.1 eV of Gaussian smearing, from a structure that the learned potential PET-MAD had chosen and relaxed. The free sheet's HSE06 band edges, with spin–orbit shifts from r²SCAN in VASP, are placed by the electrostatic potential at the sheet's innermost atoms. The values are the cells' weighted mean.", "check_against_measurements": {"summary": "Against published spectra of 18 monolayers on clean conductors (such as those of Bruix et al.), hole barriers were 0.20 eV off (root mean square, and 0.64 at worst), and the change from one channel to another 0.13 eV off, while three monolayer transistors' electron barriers (Xing et al. and Liu et al.) were 0.16 to 0.63 eV under the calculated ones. The change from one contact to another is much less sure: in those spectra it was 0.23 eV off, no better than predicting no change (0.20), and in devices, mostly of thicker flakes that were calculated as one sheet, it was 0.34 eV off against 0.42, a gain that rests on one laboratory's series, with only 5 of 14 large calculated changes measured at half their size or more. One more measured contact gave no result, as its relaxation didn't settle. A later comparison, with one spectrum each of MoSSe, WSSe, PtTe₂, phosphorene, arsenene and PbI₂ (such as that of Sakano et al.), was worse: their hole barriers were 0.38 eV off (0.73 for phosphorene), and a change of channel 0.41 eV, against 0.73 for predicting none. Beyond those, only the dichalcogenides of Mo and W, PtSe₂, InSe and GaSe were compared. The other properties, the metallic compounds and most of the other contacts weren't.", "properties": {"electron barrier": {"bar": "missed, with an error of 0.23 eV in a change of contact in spectra, against 0.20 for predicting no change, though it met the bar in devices and, over all the spectra, for a change of channel", "least_change_taken_as_resolved": "0.45 eV"}, "hole barrier": {"bar": "missed, with an error of 0.23 eV in a change of contact in spectra, against 0.20 for predicting no change, though it met the bar in devices and, over all the spectra, for a change of channel", "least_change_taken_as_resolved": "0.45 eV"}}, "failed": {"a barrier's change between two contacts, against spectra": "an error in a change of 0.23 eV, against a bar of 0.40 and 0.20 for predicting no change, though it beat that against devices"}}, "limits": "This is an ideal, clean and static contact to an undoped sheet, unlike a metal that is evaporated straight onto one. The free sheet's edges are moved rigidly, which leaves out the contact's screening of the gap and the mixing of their states. Barriers read from transistors can be far lower. Only pure Fe, Co and Ni have spin, and no charge density wave is looked for, though a contact's free top layer can relax into one. The sheet can shift one thin slab's work function by up to about 0.3 eV.", "caution": "Some of these results are doubtful; see the notes after them.", "definitions": "The electron barrier is the sheet's conduction edge less the Fermi level, and the hole barrier the Fermi level less its valence edge. The spacing is between the two facing planes of atoms. The work of separation parts the two without letting either relax.", "free_sheet": {"structure": "puckered", "lattice_A": [4.163, 4.5], "ionisation_energy_eV": 4.752, "electron_affinity_eV": 3.206}, "values": {"electron_barrier_eV": 0.341, "hole_barrier_eV": 1.204, "work_function_of_slab_underside_eV": 3.628, "vacuum_level_change_on_adding_sheet_eV": 0.086, "rigid_work_of_separation_J_per_m2": 0.811, "spacing_between_outer_planes_A": 2.93}, "cells": [{"contact_thickness": "4 planes", "contact_strains": [0.023, -0.0058], "area_A2": 131.15, "weight": 0.5, "values": {"electron_barrier_eV": 0.304, "hole_barrier_eV": 1.242, "work_function_of_slab_underside_eV": 3.583, "vacuum_level_change_on_adding_sheet_eV": 0.085, "rigid_work_of_separation_J_per_m2": 0.746, "spacing_between_outer_planes_A": 2.988}, "largest_force_eV_per_A": 0.014, "structure_from_learned_potential": {"cell_A": [[4.163, 9.0, 0.0], [-12.489, 4.5, 0.0], [0.0, 0.0, 26.883]], "symbols": ["Sn", "Sn", "Se", "Se", "Sn", "Sn", "Se", "Se", "Sn", "Sn", "Se", "Se", "Sn", "Sn", "Se", "Se", "Sn", "Sn", "Se", "Se", "Sn", "Sn", "Se", "Se", "Sn", "Sn", "Se", "Se", "Ta", "Ta", "Ta", "Ta", "Ta", "Ta", "Ta", "Ta", "Ta", "Ta", "Ta", "Ta", "Ta", "C", "C", "C", "C", "C", "C", "C", "C", "C", "C", "C", "C", "C", "Ta", "Ta", "Ta", "Ta", "Ta", "Ta", "Ta", "Ta", "Ta", "Ta", "Ta", "Ta", "Ta", "C", "C", "C", "C", "C", "C", "C", "C", "C", "C", "C", "C", "C", "Ta", "Ta", "Ta", "Ta", "Ta", "Ta", "Ta", "Ta", "Ta", "Ta", "Ta", "Ta", "Ta", "C", "C", "C", "C", "C", "C", "C", "C", "C", "C", "C", "C", "C", "Ta", "Ta", "Ta", "Ta", "Ta", "Ta", "Ta", "Ta", "Ta", "Ta", "Ta", "Ta", "Ta", "C", "C", "C", "C", "C", "C", "C", "C", "C", "C", "C", "C", "C"], "positions_A": [[-16.403, 17.145, 16.696], [-14.26, 19.505, 19.421], [-16.33, 17.498, 19.403], [-14.335, 19.831, 16.657], [-16.471, 21.652, 16.747], [-14.257, 23.79, 19.567], [-16.391, 21.972, 19.47], [-14.311, 24.146, 16.78], [-12.138, 16.953, 16.675], [-10.234, 19.509, 19.392], [-12.243, 17.564, 19.287], [-10.169, 19.819, 16.644], [-12.252, 21.822, 16.426], [-10.192, 23.791, 19.624], [-12.214, 21.944, 19.589], [-10.154, 24.164, 16.862], [-8.066, 12.613, 16.715], [-5.944, 14.792, 19.831], [-8.04, 12.924, 19.448], [-5.97, 15.12, 17.158], [-8.057, 16.858, 16.745], [-6.013, 19.386, 19.648], [-8.114, 17.56, 19.309], [-5.969, 19.739, 16.952], [-8.033, 21.656, 16.675], [-5.964, 23.739, 19.883], [-8.065, 21.924, 19.441], [-5.963, 24.094, 17.215], [0.972, 9.336, 13.624], [0.669, 6.228, 13.602], [0.31, 3.133, 13.639], [0.013, -0.002, 13.634], [-2.225, 9.728, 13.633], [-2.512, 6.553, 13.663], [-2.907, 3.46, 13.624], [-5.49, 10.071, 13.652], [-5.774, 6.888, 13.666], [-6.087, 3.81, 13.598], [-8.672, 10.379, 13.609], [-8.976, 7.28, 13.614], [-9.264, 4.179, 13.616], [-10.722, 5.884, 13.801], [-6.885, 11.773, 13.779], [-7.204, 8.659, 13.792], [-7.534, 5.541, 13.773], [-1.447, 1.728, 13.806], [2.402, 7.614, 13.789], [2.086, 4.506, 13.788], [-4.644, 2.073, 13.785], [-0.8, 7.962, 13.78], [-1.117, 4.843, 13.767], [-3.681, 11.422, 13.792], [-4.002, 8.306, 13.897], [-4.326, 5.191, 13.776], [-1.441, 1.731, 11.466], [2.402, 7.616, 11.466], [2.082, 4.5, 11.466], [-10.728, 5.885, 11.466], [-4.644, 2.077, 11.466], [-0.801, 7.962, 11.466], [-1.121, 4.846, 11.466], [-3.683, 11.424, 11.466], [-4.003, 8.308, 11.466], [-4.323, 5.193, 11.466], [-6.885, 11.77, 11.466], [-7.205, 8.654, 11.466], [-7.526, 5.539, 11.466], [-8.967, 7.27, 11.562], [-9.287, 4.154, 11.562], [-5.444, 10.039, 11.562], [-5.764, 6.924, 11.562], [0.32, 3.116, 11.562], [0.0, 0.0, 11.562], [-8.646, 10.385, 11.562], [-2.882, 3.462, 11.562], [0.961, 9.347, 11.562], [0.64, 6.231, 11.562], [-6.085, 3.808, 11.562], [-2.242, 9.693, 11.562], [-2.562, 6.577, 11.562], [0.32, 3.116, 9.363], [0.0, 0.0, 9.363], [-8.646, 10.385, 9.363], [-8.967, 7.27, 9.363], [-2.882, 3.462, 9.363], [0.961, 9.347, 9.363], [0.64, 6.231, 9.363], [-6.085, 3.808, 9.363], [-2.242, 9.693, 9.363], [-2.562, 6.577, 9.363], [-9.287, 4.154, 9.363], [-5.444, 10.039, 9.363], [-5.764, 6.924, 9.363], [-7.205, 8.654, 9.249], [-7.526, 5.539, 9.249], [-3.683, 11.424, 9.249], [-4.003, 8.308, 9.249], [2.082, 4.5, 9.249], [-10.728, 5.885, 9.249], [-6.885, 11.77, 9.249], [-1.121, 4.846, 9.249], [-1.441, 1.731, 9.249], [2.402, 7.616, 9.249], [-4.323, 5.193, 9.249], [-4.644, 2.077, 9.249], [-0.801, 7.962, 9.249], [2.082, 4.5, 7.207], [-10.728, 5.885, 7.207], [-6.885, 11.77, 7.207], [-7.205, 8.654, 7.207], [-1.121, 4.846, 7.207], [-1.441, 1.731, 7.207], [2.402, 7.616, 7.207], [-4.323, 5.193, 7.207], [-4.644, 2.077, 7.207], [-0.801, 7.962, 7.207], [-7.526, 5.539, 7.207], [-3.683, 11.424, 7.207], [-4.003, 8.308, 7.207], [-5.444, 10.039, 7.0], [-5.764, 6.924, 7.0], [-6.085, 3.808, 7.0], [-2.242, 9.693, 7.0], [-8.646, 10.385, 7.0], [-8.967, 7.27, 7.0], [-9.287, 4.154, 7.0], [0.64, 6.231, 7.0], [0.32, 3.116, 7.0], [0.0, 0.0, 7.0], [-2.562, 6.577, 7.0], [-2.882, 3.462, 7.0], [0.961, 9.347, 7.0]]}, "structure_after_dft": {"cell_A": [[4.163, 9.0, 0.0], [-12.489, 4.5, 0.0], [0.0, 0.0, 26.883]], "symbols": ["Sn", "Sn", "Se", "Se", "Sn", "Sn", "Se", "Se", "Sn", "Sn", "Se", "Se", "Sn", "Sn", "Se", "Se", "Sn", "Sn", "Se", "Se", "Sn", "Sn", "Se", "Se", "Sn", "Sn", "Se", "Se", "Ta", "Ta", "Ta", "Ta", "Ta", "Ta", "Ta", "Ta", "Ta", "Ta", "Ta", "Ta", "Ta", "C", "C", "C", "C", "C", "C", "C", "C", "C", "C", "C", "C", "C", "Ta", "Ta", "Ta", "Ta", "Ta", "Ta", "Ta", "Ta", "Ta", "Ta", "Ta", "Ta", "Ta", "C", "C", "C", "C", "C", "C", "C", "C", "C", "C", "C", "C", "C", "Ta", "Ta", "Ta", "Ta", "Ta", "Ta", "Ta", "Ta", "Ta", "Ta", "Ta", "Ta", "Ta", "C", "C", "C", "C", "C", "C", "C", "C", "C", "C", "C", "C", "C", "Ta", "Ta", "Ta", "Ta", "Ta", "Ta", "Ta", "Ta", "Ta", "Ta", "Ta", "Ta", "Ta", "C", "C", "C", "C", "C", "C", "C", "C", "C", "C", "C", "C", "C"], "positions_A": [[-16.504, 17.104, 16.616], [-14.33, 19.392, 19.458], [-16.379, 17.462, 19.351], [-14.314, 19.782, 16.713], [-16.482, 21.549, 16.697], [-14.353, 23.803, 19.584], [-16.427, 21.958, 19.424], [-14.398, 24.153, 16.826], [-12.158, 16.955, 16.634], [-10.205, 19.439, 19.438], [-12.262, 17.541, 19.262], [-10.178, 19.859, 16.708], [-12.266, 21.772, 16.753], [-10.193, 23.837, 19.593], [-12.248, 21.962, 19.576], [-10.197, 24.199, 16.835], [-8.121, 12.613, 16.662], [-6.002, 14.72, 19.849], [-8.097, 12.889, 19.403], [-6.013, 15.086, 17.206], [-8.065, 16.801, 16.705], [-6.018, 19.35, 19.596], [-8.13, 17.536, 19.26], [-6.004, 19.735, 16.902], [-8.057, 21.702, 16.639], [-6.002, 23.727, 19.87], [-8.118, 21.947, 19.396], [-5.985, 24.102, 17.224], [0.967, 9.332, 13.615], [0.657, 6.219, 13.586], [0.312, 3.131, 13.628], [0.011, 0.0, 13.627], [-2.24, 9.712, 13.613], [-2.533, 6.563, 13.628], [-2.898, 3.459, 13.615], [-5.477, 10.049, 13.624], [-5.761, 6.898, 13.629], [-6.085, 3.812, 13.58], [-8.667, 10.388, 13.59], [-8.974, 7.282, 13.607], [-9.271, 4.17, 13.609], [-10.726, 5.884, 13.767], [-6.883, 11.767, 13.745], [-7.198, 8.662, 13.754], [-7.526, 5.542, 13.746], [-1.442, 1.729, 13.768], [2.4, 7.615, 13.754], [2.084, 4.501, 13.754], [-4.644, 2.075, 13.755], [-0.807, 7.959, 13.746], [-1.121, 4.846, 13.738], [-3.681, 11.422, 13.758], [-4.001, 8.307, 13.819], [-4.326, 5.194, 13.74], [-1.441, 1.731, 11.447], [2.402, 7.616, 11.447], [2.082, 4.5, 11.447], [-10.728, 5.885, 11.447], [-4.644, 2.077, 11.447], [-0.801, 7.962, 11.447], [-1.121, 4.846, 11.447], [-3.683, 11.424, 11.447], [-4.003, 8.308, 11.447], [-4.323, 5.193, 11.447], [-6.885, 11.77, 11.447], [-7.205, 8.654, 11.447], [-7.526, 5.539, 11.447], [-8.967, 7.27, 11.56], [-9.287, 4.154, 11.56], [-5.444, 10.039, 11.56], [-5.764, 6.924, 11.56], [0.32, 3.116, 11.56], [0.0, 0.0, 11.56], [-8.646, 10.385, 11.56], [-2.882, 3.462, 11.56], [0.961, 9.347, 11.56], [0.64, 6.231, 11.56], [-6.085, 3.808, 11.56], [-2.242, 9.693, 11.56], [-2.562, 6.577, 11.56], [0.32, 3.116, 9.364], [0.0, 0.0, 9.364], [-8.646, 10.385, 9.364], [-8.967, 7.27, 9.364], [-2.882, 3.462, 9.364], [0.961, 9.347, 9.364], [0.64, 6.231, 9.364], [-6.085, 3.808, 9.364], [-2.242, 9.693, 9.364], [-2.562, 6.577, 9.364], [-9.287, 4.154, 9.364], [-5.444, 10.039, 9.364], [-5.764, 6.924, 9.364], [-7.205, 8.654, 9.238], [-7.526, 5.539, 9.238], [-3.683, 11.424, 9.238], [-4.003, 8.308, 9.238], [2.082, 4.5, 9.238], [-10.728, 5.885, 9.238], [-6.885, 11.77, 9.238], [-1.121, 4.846, 9.238], [-1.441, 1.731, 9.238], [2.402, 7.616, 9.238], [-4.323, 5.193, 9.238], [-4.644, 2.077, 9.238], [-0.801, 7.962, 9.238], [2.082, 4.5, 7.205], [-10.728, 5.885, 7.205], [-6.885, 11.77, 7.205], [-7.205, 8.654, 7.205], [-1.121, 4.846, 7.205], [-1.441, 1.731, 7.205], [2.402, 7.616, 7.205], [-4.323, 5.193, 7.205], [-4.644, 2.077, 7.205], [-0.801, 7.962, 7.205], [-7.526, 5.539, 7.205], [-3.683, 11.424, 7.205], [-4.003, 8.308, 7.205], [-5.444, 10.039, 7.024], [-5.764, 6.924, 7.024], [-6.085, 3.808, 7.024], [-2.242, 9.693, 7.024], [-8.646, 10.385, 7.024], [-8.967, 7.27, 7.024], [-9.287, 4.154, 7.024], [0.64, 6.231, 7.024], [0.32, 3.116, 7.024], [0.0, 0.0, 7.024], [-2.562, 6.577, 7.024], [-2.882, 3.462, 7.024], [0.961, 9.347, 7.024]]}}, {"contact_thickness": "5 planes", "contact_strains": [0.023, -0.0058], "area_A2": 131.15, "weight": 0.5, "values": {"electron_barrier_eV": 0.379, "hole_barrier_eV": 1.166, "work_function_of_slab_underside_eV": 3.672, "vacuum_level_change_on_adding_sheet_eV": 0.087, "rigid_work_of_separation_J_per_m2": 0.875, "spacing_between_outer_planes_A": 2.871}, "largest_force_eV_per_A": 0.028, "structure_from_learned_potential": {"cell_A": [[4.163, 9.0, 0.0], [-12.489, 4.5, 0.0], [0.0, 0.0, 29.111]], "symbols": ["Sn", "Sn", "Se", "Se", "Sn", "Sn", "Se", "Se", "Sn", "Sn", "Se", "Se", "Sn", "Sn", "Se", "Se", "Sn", "Sn", "Se", "Se", "Sn", "Sn", "Se", "Se", "Sn", "Sn", "Se", "Se", "Ta", "Ta", "Ta", "Ta", "Ta", "Ta", "Ta", "Ta", "Ta", "Ta", "Ta", "Ta", "Ta", "C", "C", "C", "C", "C", "C", "C", "C", "C", "C", "C", "C", "C", "Ta", "Ta", "Ta", "Ta", "Ta", "Ta", "Ta", "Ta", "Ta", "Ta", "Ta", "Ta", "Ta", "C", "C", "C", "C", "C", "C", "C", "C", "C", "C", "C", "C", "C", "Ta", "Ta", "Ta", "Ta", "Ta", "Ta", "Ta", "Ta", "Ta", "Ta", "Ta", "Ta", "Ta", "C", "C", "C", "C", "C", "C", "C", "C", "C", "C", "C", "C", "C", "Ta", "Ta", "Ta", "Ta", "Ta", "Ta", "Ta", "Ta", "Ta", "Ta", "Ta", "Ta", "Ta", "C", "C", "C", "C", "C", "C", "C", "C", "C", "C", "C", "C", "C", "Ta", "Ta", "Ta", "Ta", "Ta", "Ta", "Ta", "Ta", "Ta", "Ta", "Ta", "Ta", "Ta", "C", "C", "C", "C", "C", "C", "C", "C", "C", "C", "C", "C", "C"], "positions_A": [[-11.016, 11.623, 18.98], [-8.81, 13.758, 21.808], [-10.944, 11.936, 21.704], [-8.868, 14.116, 19.023], [-10.952, 16.078, 18.944], [-8.826, 18.266, 22.056], [-10.923, 16.395, 21.672], [-8.847, 18.589, 19.382], [-6.807, 11.79, 18.653], [-4.747, 13.759, 21.861], [-6.77, 11.911, 21.823], [-4.709, 14.134, 19.102], [-6.796, 16.118, 18.934], [-4.649, 18.475, 21.654], [-6.72, 16.47, 21.639], [-4.724, 18.794, 18.891], [-2.61, 6.823, 18.971], [-0.566, 9.348, 21.88], [-2.669, 7.525, 21.535], [-0.527, 9.706, 19.185], [-2.594, 11.625, 18.911], [-0.518, 13.708, 22.111], [-2.62, 11.892, 21.674], [-0.518, 14.061, 19.442], [-2.53, 15.917, 18.908], [-0.628, 18.476, 21.626], [-2.634, 16.532, 21.519], [-0.562, 18.788, 18.88], [0.936, 9.339, 15.836], [0.631, 6.241, 15.842], [0.344, 3.139, 15.843], [-0.045, 0.031, 15.88], [-2.214, 9.69, 15.83], [-2.573, 6.595, 15.869], [-2.87, 3.459, 15.864], [-5.395, 10.015, 15.892], [-5.791, 6.921, 15.853], [-6.075, 3.796, 15.854], [-8.656, 10.35, 15.894], [-8.969, 7.27, 15.825], [-9.271, 4.189, 15.86], [-10.727, 5.883, 16.025], [-6.884, 11.766, 16.131], [-7.209, 8.651, 16.007], [-7.527, 5.534, 16.019], [-1.441, 1.734, 16.011], [2.403, 7.62, 16.026], [2.073, 4.501, 16.006], [-4.643, 2.074, 16.022], [-0.796, 7.968, 16.021], [-1.114, 4.845, 16.033], [-3.681, 11.423, 16.013], [-3.999, 8.304, 16.001], [-4.329, 5.189, 16.038], [-1.441, 1.731, 13.71], [2.402, 7.616, 13.71], [2.082, 4.5, 13.71], [-10.728, 5.885, 13.71], [-4.644, 2.077, 13.71], [-0.801, 7.962, 13.71], [-1.121, 4.846, 13.71], [-3.683, 11.424, 13.71], [-4.003, 8.308, 13.71], [-4.323, 5.193, 13.71], [-6.885, 11.77, 13.71], [-7.205, 8.654, 13.71], [-7.526, 5.539, 13.71], [-8.967, 7.27, 13.772], [-9.287, 4.154, 13.772], [-5.444, 10.039, 13.772], [-5.764, 6.924, 13.772], [0.32, 3.116, 13.772], [0.0, 0.0, 13.772], [-8.646, 10.385, 13.772], [-2.882, 3.462, 13.772], [0.961, 9.347, 13.772], [0.64, 6.231, 13.772], [-6.085, 3.808, 13.772], [-2.242, 9.693, 13.772], [-2.562, 6.577, 13.772], [0.32, 3.116, 11.519], [0.0, 0.0, 11.519], [-8.646, 10.385, 11.519], [-8.967, 7.27, 11.519], [-2.882, 3.462, 11.519], [0.961, 9.347, 11.519], [0.64, 6.231, 11.519], [-6.085, 3.808, 11.519], [-2.242, 9.693, 11.519], [-2.562, 6.577, 11.519], [-9.287, 4.154, 11.519], [-5.444, 10.039, 11.519], [-5.764, 6.924, 11.519], [-7.205, 8.654, 11.522], [-7.526, 5.539, 11.522], [-3.683, 11.424, 11.522], [-4.003, 8.308, 11.522], [2.082, 4.5, 11.522], [-10.728, 5.885, 11.522], [-6.885, 11.77, 11.522], [-1.121, 4.846, 11.522], [-1.441, 1.731, 11.522], [2.402, 7.616, 11.522], [-4.323, 5.193, 11.522], [-4.644, 2.077, 11.522], [-0.801, 7.962, 11.522], [2.082, 4.5, 9.352], [-10.728, 5.885, 9.352], [-6.885, 11.77, 9.352], [-7.205, 8.654, 9.352], [-1.121, 4.846, 9.352], [-1.441, 1.731, 9.352], [2.402, 7.616, 9.352], [-4.323, 5.193, 9.352], [-4.644, 2.077, 9.352], [-0.801, 7.962, 9.352], [-7.526, 5.539, 9.352], [-3.683, 11.424, 9.352], [-4.003, 8.308, 9.352], [-5.444, 10.039, 9.27], [-5.764, 6.924, 9.27], [-6.085, 3.808, 9.27], [-2.242, 9.693, 9.27], [-8.646, 10.385, 9.27], [-8.967, 7.27, 9.27], [-9.287, 4.154, 9.27], [0.64, 6.231, 9.27], [0.32, 3.116, 9.27], [0.0, 0.0, 9.27], [-2.562, 6.577, 9.27], [-2.882, 3.462, 9.27], [0.961, 9.347, 9.27], [-8.646, 10.385, 7.213], [-8.967, 7.27, 7.213], [-9.287, 4.154, 7.213], [-5.444, 10.039, 7.213], [0.64, 6.231, 7.213], [0.32, 3.116, 7.213], [0.0, 0.0, 7.213], [-2.562, 6.577, 7.213], [-2.882, 3.462, 7.213], [0.961, 9.347, 7.213], [-5.764, 6.924, 7.213], [-6.085, 3.808, 7.213], [-2.242, 9.693, 7.213], [-3.683, 11.424, 7.0], [-4.003, 8.308, 7.0], [-4.323, 5.193, 7.0], [-4.644, 2.077, 7.0], [-6.885, 11.77, 7.0], [-7.205, 8.654, 7.0], [-7.526, 5.539, 7.0], [2.402, 7.616, 7.0], [2.082, 4.5, 7.0], [-10.728, 5.885, 7.0], [-0.801, 7.962, 7.0], [-1.121, 4.846, 7.0], [-1.441, 1.731, 7.0]]}, "structure_after_dft": {"cell_A": [[4.163, 9.0, 0.0], [-12.489, 4.5, 0.0], [0.0, 0.0, 29.111]], "symbols": ["Sn", "Sn", "Se", "Se", "Sn", "Sn", "Se", "Se", "Sn", "Sn", "Se", "Se", "Sn", "Sn", "Se", "Se", "Sn", "Sn", "Se", "Se", "Sn", "Sn", "Se", "Se", "Sn", "Sn", "Se", "Se", "Ta", "Ta", "Ta", "Ta", "Ta", "Ta", "Ta", "Ta", "Ta", "Ta", "Ta", "Ta", "Ta", "C", "C", "C", "C", "C", "C", "C", "C", "C", "C", "C", "C", "C", "Ta", "Ta", "Ta", "Ta", "Ta", "Ta", "Ta", "Ta", "Ta", "Ta", "Ta", "Ta", "Ta", "C", "C", "C", "C", "C", "C", "C", "C", "C", "C", "C", "C", "C", "Ta", "Ta", "Ta", "Ta", "Ta", "Ta", "Ta", "Ta", "Ta", "Ta", "Ta", "Ta", "Ta", "C", "C", "C", "C", "C", "C", "C", "C", "C", "C", "C", "C", "C", "Ta", "Ta", "Ta", "Ta", "Ta", "Ta", "Ta", "Ta", "Ta", "Ta", "Ta", "Ta", "Ta", "C", "C", "C", "C", "C", "C", "C", "C", "C", "C", "C", "C", "C", "Ta", "Ta", "Ta", "Ta", "Ta", "Ta", "Ta", "Ta", "Ta", "Ta", "Ta", "Ta", "Ta", "C", "C", "C", "C", "C", "C", "C", "C", "C", "C", "C", "C", "C"], "positions_A": [[-11.066, 11.409, 18.877], [-8.873, 13.701, 21.778], [-10.981, 11.89, 21.571], [-8.973, 14.079, 19.02], [-10.997, 16.073, 18.852], [-8.881, 18.125, 22.112], [-10.973, 16.312, 21.606], [-8.918, 18.502, 19.48], [-6.836, 11.73, 18.684], [-4.784, 13.768, 21.764], [-6.792, 11.9, 21.79], [-4.778, 14.203, 18.988], [-6.968, 16.058, 18.826], [-4.677, 18.377, 21.638], [-6.752, 16.412, 21.545], [-4.715, 18.689, 18.895], [-2.615, 6.712, 18.904], [-0.57, 9.294, 21.783], [-2.692, 7.524, 21.42], [-0.54, 9.685, 19.088], [-2.554, 11.67, 18.799], [-0.536, 13.644, 22.125], [-2.668, 11.903, 21.552], [-0.507, 14.033, 19.496], [-2.484, 15.853, 18.821], [-0.616, 18.465, 21.596], [-2.638, 16.516, 21.404], [-0.512, 18.861, 18.87], [0.929, 9.351, 15.852], [0.626, 6.253, 15.871], [0.359, 3.139, 15.876], [-0.055, 0.025, 15.894], [-2.216, 9.676, 15.845], [-2.577, 6.596, 15.9], [-2.86, 3.454, 15.896], [-5.396, 10.015, 15.898], [-5.798, 6.917, 15.885], [-6.075, 3.787, 15.884], [-8.648, 10.352, 15.895], [-8.966, 7.276, 15.834], [-9.277, 4.19, 15.882], [-10.725, 5.89, 16.021], [-6.879, 11.768, 16.136], [-7.21, 8.653, 16.009], [-7.527, 5.537, 16.013], [-1.442, 1.728, 16.01], [2.406, 7.628, 16.017], [2.082, 4.504, 16.015], [-4.644, 2.075, 16.021], [-0.798, 7.964, 16.026], [-1.113, 4.846, 16.032], [-3.684, 11.423, 16.008], [-4.002, 8.311, 16.002], [-4.329, 5.191, 16.031], [-1.441, 1.731, 13.764], [2.402, 7.616, 13.764], [2.082, 4.5, 13.764], [-10.728, 5.885, 13.764], [-4.644, 2.077, 13.764], [-0.801, 7.962, 13.764], [-1.121, 4.846, 13.764], [-3.683, 11.424, 13.764], [-4.003, 8.308, 13.764], [-4.323, 5.193, 13.764], [-6.885, 11.77, 13.764], [-7.205, 8.654, 13.764], [-7.526, 5.539, 13.764], [-8.967, 7.27, 13.759], [-9.287, 4.154, 13.759], [-5.444, 10.039, 13.759], [-5.764, 6.924, 13.759], [0.32, 3.116, 13.759], [0.0, 0.0, 13.759], [-8.646, 10.385, 13.759], [-2.882, 3.462, 13.759], [0.961, 9.347, 13.759], [0.64, 6.231, 13.759], [-6.085, 3.808, 13.759], [-2.242, 9.693, 13.759], [-2.562, 6.577, 13.759], [0.32, 3.116, 11.533], [0.0, 0.0, 11.533], [-8.646, 10.385, 11.533], [-8.967, 7.27, 11.533], [-2.882, 3.462, 11.533], [0.961, 9.347, 11.533], [0.64, 6.231, 11.533], [-6.085, 3.808, 11.533], [-2.242, 9.693, 11.533], [-2.562, 6.577, 11.533], [-9.287, 4.154, 11.533], [-5.444, 10.039, 11.533], [-5.764, 6.924, 11.533], [-7.205, 8.654, 11.541], [-7.526, 5.539, 11.541], [-3.683, 11.424, 11.541], [-4.003, 8.308, 11.541], [2.082, 4.5, 11.541], [-10.728, 5.885, 11.541], [-6.885, 11.77, 11.541], [-1.121, 4.846, 11.541], [-1.441, 1.731, 11.541], [2.402, 7.616, 11.541], [-4.323, 5.193, 11.541], [-4.644, 2.077, 11.541], [-0.801, 7.962, 11.541], [2.082, 4.5, 9.325], [-10.728, 5.885, 9.325], [-6.885, 11.77, 9.325], [-7.205, 8.654, 9.325], [-1.121, 4.846, 9.325], [-1.441, 1.731, 9.325], [2.402, 7.616, 9.325], [-4.323, 5.193, 9.325], [-4.644, 2.077, 9.325], [-0.801, 7.962, 9.325], [-7.526, 5.539, 9.325], [-3.683, 11.424, 9.325], [-4.003, 8.308, 9.325], [-5.444, 10.039, 9.31], [-5.764, 6.924, 9.31], [-6.085, 3.808, 9.31], [-2.242, 9.693, 9.31], [-8.646, 10.385, 9.31], [-8.967, 7.27, 9.31], [-9.287, 4.154, 9.31], [0.64, 6.231, 9.31], [0.32, 3.116, 9.31], [0.0, 0.0, 9.31], [-2.562, 6.577, 9.31], [-2.882, 3.462, 9.31], [0.961, 9.347, 9.31], [-8.646, 10.385, 7.223], [-8.967, 7.27, 7.223], [-9.287, 4.154, 7.223], [-5.444, 10.039, 7.223], [0.64, 6.231, 7.223], [0.32, 3.116, 7.223], [0.0, 0.0, 7.223], [-2.562, 6.577, 7.223], [-2.882, 3.462, 7.223], [0.961, 9.347, 7.223], [-5.764, 6.924, 7.223], [-6.085, 3.808, 7.223], [-2.242, 9.693, 7.223], [-3.683, 11.424, 7.033], [-4.003, 8.308, 7.033], [-4.323, 5.193, 7.033], [-4.644, 2.077, 7.033], [-6.885, 11.77, 7.033], [-7.205, 8.654, 7.033], [-7.526, 5.539, 7.033], [2.402, 7.616, 7.033], [2.082, 4.5, 7.033], [-10.728, 5.885, 7.033], [-0.801, 7.962, 7.033], [-1.121, 4.846, 7.033], [-1.441, 1.731, 7.033]]}}], "notes_on_the_results": {"notes": ["a bond in the sheet has changed by over 10%, so the barriers only say where the free sheet's edges would lie"]}, "run_times": ["starting structure from the learned potential PET-MAD, 2 runs (132 to 158 atoms): 121 to 138 s each on 16 vCPUs (AMD EPYC).", "r²SCAN+rVV10 relaxation in our DFT code, 2 runs (132 to 158 atoms): 677 to 746 s each on 60 vCPUs (AMD EPYC).", "r²SCAN+rVV10 single point in our DFT code, 2 runs (132 to 158 atoms): 281 to 288 s each on 60 vCPUs (AMD EPYC).", "r²SCAN+rVV10 single points on the whole and its two parts in our DFT code, 2 runs (132 to 158 atoms): 210 to 281 s each on 60 vCPUs (AMD EPYC)."]}